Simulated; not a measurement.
{"formula": "NaPbInCl6", "space_group": "P-31c", "property": "electric field gradients and quadrupole couplings", "method": {"name": "r²SCAN+rVV10", "program": "dft", "known_error": "In our tests on 74 crystals, 83 quadrupole couplings of various elements lay typically 10% from the measured ones, and within 25% four times in five, though small ones can be far off."}, "notes": ["The gradients are for atoms at rest. Vzz is the tensor's principal value of largest size. A coupling is the size of eQVzz/h, for the isotope's tabulated quadrupole moment Q (Stone, IAEA, INDC(NDS)-0833, 2021).", "Spin–orbit coupling is left out, which can move the gradients at and beside Pb and In. In our tests it moved some heavy elements' by next to nothing, and Bi's in Bi₂Se₃ by over half.", "We haven't compared a gradient at Pb with measurement, so the known error doesn't cover it.", "The remaining notes are on the crystal's structure and ground state.", "Without spin–orbit coupling, the gap in r²SCAN+rVV10 of a halide of Tl or Pb is typically about 10% too narrow.", "With spin–orbit coupling a gap in r²SCAN+rVV10 is usually too narrow, so it needn't be nearer the real one than the gap without."], "values": {"sites": {"Na": {"Vzz_1e21_V_per_m2": 0.19, "asymmetry": 0.0, "isotope": "23Na", "quadrupole_coupling_size_MHz": 0.478, "highest_NQR_line_MHz": 0.239}, "Pb": {"Vzz_1e21_V_per_m2": 1.11, "asymmetry": 0.0}, "In": {"Vzz_1e21_V_per_m2": 0.15, "asymmetry": 0.0, "isotope": "115In", "quadrupole_coupling_size_MHz": 2.79, "highest_NQR_line_MHz": 0.465}, "Cl": {"Vzz_1e21_V_per_m2": 12.4, "asymmetry": 0.5, "Vzz_axis": "towards a neighbouring In", "isotope": "35Cl", "quadrupole_coupling_size_MHz": 24.5, "highest_NQR_line_MHz": 12.8}}}, "structure": {"cell": {"a": 6.798, "c": 12.127}, "sites": [["Na", "2c", "1/3", "2/3", 0.25], ["Pb", "2b", 0, 0, 0], ["In", "2d", "2/3", "1/3", 0.25], ["Cl", "12i", 0.0232, 0.3678, 0.6302]], "relaxed_in": "r²SCAN+rVV10", "starting_structure": "a calculated one from the Alexandria database"}, "ground_state": {"method": "r²SCAN+rVV10", "program": "dft", "energy_above_hull_meV_per_atom": 27, "magnetic_order": "none"}, "notes_on_the_results": {"notes": ["By Löwdin's projections, Cl's p orbital along the axis of Vzz holds 1.68 electrons, and the two across it 1.91 each on average. These counts move charge from anions to cations, so they compare only between sites with like neighbours, and to about 0.03 electron. In our tests such counts followed large changes of a gradient, but not always those of about 10%."]}, "run_times": {"this_property": ["r²SCAN+rVV10 single point with electric field gradients (18 atoms, 75 k-points): 17 s on 4 vCPUs (Intel Xeon).", "r²SCAN+rVV10 single point (18 atoms, 75 k-points): 43 s on 4 vCPUs (Intel Xeon).", "Together these used 4.0 vCPU-minutes."]}}